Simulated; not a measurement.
{"formula": "ScAgGa", "space_group": "P-6m2", "property": "magnetic ground state among collinear orders", "method": {"name": "r²SCAN", "program": "dft", "known_error": "On metals with no moment on V to Ni or in an f shell in our tests, it told rightly whether a magnet has a net moment or is an antiferromagnet in 4 of 7, gave moments to 7 of 18 that have no magnetic order, and made weak magnets' moments several times too large. Its competing phases and elements may have used any of our builds. Put on one zero, their energies agreed within 0.13 meV per atom in nine of ten, but about one magnetic run in fifty ended in another state."}, "notes": ["The moments are spins alone, and a site's is that within a sphere whose radius is about 0.4 of its atom's shortest bond.", "The polarisation is averaged over about 0.1 eV."], "caution": "Some of these results are doubtful; see the notes after them.", "structure": {"cell": {"a": 4.481, "c": 3.169}, "sites": [["Sc", "1a", 0, 0, 0], ["Ag", "1d", "1/3", "2/3", 0.5], ["Ga", "1f", "2/3", "1/3", 0.5]], "relaxed_in": "r²SCAN", "starting_structure": "a calculated one from the Alexandria database"}, "values": {"magnetic_order": "ferromagnetic", "kind_of_order_is_decided_in_this_method": true, "net_moment_μB_per_formula_unit": 0.26, "magnetisation_T": 0.056, "site_moments_μB": {"Sc": 0.17}, "spin_polarisation_at_fermi_level_percent": 39, "list_of_orders": [{"order": "parallel spins", "energy_meV_per_magnetic_atom": 0}, {"order": "no moments", "energy_meV_per_magnetic_atom": 8.3}]}, "ground_state": {"method": "r²SCAN", "program": "dft", "energy_above_hull_meV_per_atom": 7}, "notes_on_the_results": {"notes": ["By their coarse meshes of k-points, the list's energies can be several meV off.", "The crystal lies 7 meV per atom above another structure of this formula, one built by analogy with a form of CeAgGa, in space group Imm2.", "DFT often gives a metal weak moments that the real one lacks, so this one's may not be real.", "This is the lowest state found from seven collinear starts. The list's distances and energies, per Sc, are from rougher runs with fewer k-points, on the structure relaxed from parallel spins. With the two compared states relaxed and with the full k-points, the best other state lies 7.4 meV per Sc higher."]}}